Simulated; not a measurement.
{"formula": "CoW3(PO4)6", "space_group": "R3", "property": "relaxed structure and formation energy", "method": {"name": "r²SCAN+U (U = 2.3 eV on Co and 3 eV on W)", "program": "dft", "known_error": "On oxides and halides with a U in our tests, it missed measured formation enthalpies by 0.03 eV per atom and volumes by 1% on average. Its competing phases and elements may have used any of our builds. Put on one zero, their energies agreed within 0.13 meV per atom in nine of ten, but about one magnetic run in fifty ended in another state."}, "notes": ["The values with spin–orbit coupling rest on a further run, with no atom moved and the spins started along c. All the others leave it out.", "The hull is built from a list of measured and predicted phases of these elements, in the same method. Most of those were relaxed by a learned potential and then loosely by DFT, which in a few left the potential's cell as it was.", "The energies of the metals with a U, and of O₂, F₂ and Cl₂, each have a shift that is fitted to measured formation enthalpies.", "A label such as W1 counts that element's sites, in the structure's order.", "The formation energy is relative to Co's fitted energy, W's fitted energy, black P (measured enthalpies usually start from red P or else from white P, which lies higher) and O₂'s fitted energy.", "Our list of phases has no other structure of this formula, so none was compared.", "The relaxed crystal is itself among the listed phases, one from the Materials Project.", "The formation energy isn't corrected for spin–orbit coupling.", "The gap in r²SCAN+U may be too narrow, but a U on Mo or W can also open a gap in a crystal that is really a metal.", "The magnetic orders were compared without spin–orbit coupling, which is strong on W, and can change which is lowest.", "r²SCAN+U can choose the wrong magnetic order, or give one to a crystal that really has none."], "caution": "Some of these results are doubtful; see the notes after them.", "structure": {"cell": {"a": 8.602, "c": 21.789}, "sites": [["Co", "3a", 0, 0, -0.0013], ["W", "3a", 0, 0, 0.2176], ["W", "3a", 0, 0, 0.5011], ["W", "3a", 0, 0, 0.7162], ["P", "9b", 0.0051, 0.2841, 0.1071], ["P", "9b", -0.0012, 0.7149, 0.6104], ["O", "9b", -0.0176, 0.8142, 0.5526], ["O", "9b", 0.0504, 0.2098, 0.766], ["O", "9b", 0.0095, 0.8224, 0.2699], ["O", "9b", 0.069, 0.2233, 0.0545], ["O", "9b", 0.1483, 0.4696, 0.8348], ["O", "9b", 0.1464, 0.488, 0.12], ["O", "9b", 0.1769, 0.7199, 0.3331], ["O", "9b", 0.1805, 0.739, 0.6134]], "relaxed_in": "r²SCAN+U (U = 2.3 eV on Co and 3 eV on W)", "before_relaxation": {"source": "a calculated one from the Materials Project", "space_group": "R3", "cell": {"a": 8.789, "c": 22.086}, "sites": [["Co", "3a", 0, 0, 0], ["W", "3a", 0, 0, 0.217], ["W", "3a", 0, 0, 0.502], ["W", "3a", 0, 0, 0.7174], ["P", "9b", 0, 0.2827, 0.1077], ["P", "9b", 0.0039, 0.7136, 0.6101], ["O", "9b", 0.0148, 0.8293, 0.5534], ["O", "9b", 0.025, 0.1958, 0.7702], ["O", "9b", 0.0341, 0.8342, 0.2686], ["O", "9b", 0.0372, 0.2104, 0.0524], ["O", "9b", 0.1572, 0.4649, 0.8337], ["O", "9b", 0.1614, 0.4748, 0.12], ["O", "9b", 0.1617, 0.6958, 0.3334], ["O", "9b", 0.1657, 0.7006, 0.6123]]}}, "values": {"formation_energy_eV_per_atom": -2.276, "energy_above_hull_meV_per_atom": 17, "band_gap_eV": 1.24, "gap_is_direct": false, "least_direct_gap_eV": 1.29, "density_g_per_cm3": 4.21, "volume_Å3_per_atom": 13.69, "magnetic_order": "ferrimagnetic", "kind_of_order_is_decided_in_this_method": false, "net_moment_μB_per_formula_unit": 1.0, "band_gap_with_spin_orbit_eV": 1.14, "dimensions_of_bonding": 3, "is_polar": true, "nearest_neighbours_Å": {"P–O": 1.47, "W–O": 1.89, "Co–O": 2.05}, "neighbours": {"Co": "6 O (3 at 2.05 and 3 at 2.09 Å) [CoO₆ octahedron]", "W1 and W3": "6 O at 1.94 to 1.97 Å [WO₆ octahedron]", "W2": "6 O (3 at 1.89 and 3 at 1.90 Å) [WO₆ octahedron]", "P1 and P2": "4 O at 1.47 to 1.58 Å", "O1, O2, O3, O5, O6 and O7": "1 P at 1.54 to 1.58 Å and 1 W at 1.89 to 1.97 Å (P–O–W 147 to 161°)", "O4 and O8": "1 P at 1.47 to 1.48 Å and 1 Co at 2.05 to 2.09 Å (P–O–Co 141 to 142°)"}, "lowest_mixture_of_other_formulas": [{"formula": "W2O3(PO4)2", "space_group": "Pnma", "share_of_atoms": 0.441, "formation_energy_eV_per_atom": -2.304, "structure_is_from": "the Materials Project"}, {"formula": "WP2O7", "space_group": "P2_1", "share_of_atoms": 0.294, "formation_energy_eV_per_atom": -2.334, "structure_is_from": "the Materials Project"}, {"formula": "CoP2O6", "space_group": "C2/c", "share_of_atoms": 0.265, "formation_energy_eV_per_atom": -2.231, "structure_is_from": "the Materials Project"}], "energy_above_that_mixture_meV_per_atom": 17}, "notes_on_the_results": {"notes": ["DFT reaches this structure both by itself and after a learned potential has taken the relaxation's first steps. No distortion of lower symmetry was looked for, except any that an order of spins or orbitals brings, so the crystal may be unstable against one.", "Through its 6 O, Co shares corners with 6 P. Through its 6 O, each W shares corners with 6 P. Through its 4 O, each P shares corners with 1 Co and 3 W.", "The magnetic order is undecided, since the lowest states are too close to rank with confidence.", "The gap depends on the order: in r²SCAN+U and on the same k-points, another state, with opposed spins and no net moment, has a gap that is 0.13 eV wider.", "Occupations of the d shells' natural orbitals, out of 1 for each spin, with U = 2.3 eV on Co and 3 eV on W: Co, majority 1.00 × 3, 0.99 × 2 and minority 0.99 × 2, 0.09 × 2, 0.03; W1, majority 0.97, 0.34 × 2, 0.28 × 2 and minority 0.33 × 2, 0.25 × 2, 0.19; W2, majority 0.37 × 2, 0.35, 0.33 × 2 and minority 0.37 × 2, 0.33 × 2, 0.32; W3, majority 0.96, 0.35 × 2, 0.27 × 2 and minority 0.34 × 2, 0.25 × 2, 0.20.", "The electrons with a U may settle in several states, and this is the lowest that a search found in this cell.", "The band gap is indirect, from Γ to a point near k = (0.4, −0.27, 0.47). Both edges of the gap belong to the minority spin. The least direct gap within one spin lies at a point near k = (0, 0, 0.24). Here k is in the reciprocal axes of the conventional cell."]}, "run_times": {"relaxation_and_ground_state": ["The learned potential PET-OMat, first guess at the structure, which DFT may not use (34 atoms): 14 s on 4 vCPUs (Intel Xeon).", "r²SCAN+U single point, 3 runs (34 atoms): from 22 s (3×3×3 k-mesh, light settings) to 98 s (25 k-points, spin-polarised) on 4 vCPUs, summing to 2.5 min.", "r²SCAN+U single point, 15 runs: from 9 s (34 atoms, 25 k-points, spin-polarised) to 63 s (68 atoms, 16 k-points, spin-polarised, light settings) on 16 vCPUs, summing to 7.8 min.", "r²SCAN+U single point, 3 runs (34 atoms, spin-polarised): from 3 s (16 k-points, light settings) to 4 s (3×3×3 k-mesh) on one H100 GPU, summing to 11 s.", "r²SCAN+U search for the lowest filling of the orbitals, 2 runs (34 atoms, 9 k-points, spin-polarised, light settings): 9.3 to 13 min each on 4 vCPUs.", "r²SCAN+U search for the lowest filling of the orbitals (34 atoms, 9 k-points, spin-polarised, light settings): 16 s on 16 vCPUs (Intel Xeon).", "r²SCAN+U relaxation, 2 runs (34 atoms, 25 k-points, spin-polarised): 6 s (8 steps) and 7 s (10 steps) on one H100 GPU.", "r²SCAN+U relaxation (34 atoms, 3×3×3 k-mesh, 9 steps): 70 s on 4 vCPUs (Intel Xeon Platinum 8488C).", "r²SCAN+U relaxation (34 atoms, 98 k-points, 5 steps): 37 s on 16 vCPUs (AMD EPYC).", "r²SCAN+U single point, 2 runs (34 atoms, 25 k-points, spin-polarised): 3.7 to 3.8 min each on 4 vCPUs.", "r²SCAN+U single point with band energies, 3 runs (34 atoms, spin-polarised): from 18 s (16 k-points, bands at 13 k-points) to 78 s (98 k-points, bands at 19 k-points) on 16 vCPUs, summing to 2.4 min.", "r²SCAN+U single point with band energies (34 atoms, 98 k-points, bands at 7 k-points, spin-polarised): 4 s on one H100 GPU.", "r²SCAN+U+SOC single point with band energies (34 atoms, 16 k-points, bands at 13 k-points): 2.2 min on 16 vCPUs (AMD EPYC).", "Together these used 5.8 vCPU-hours and 28 s of an H100."]}}